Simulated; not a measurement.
{"formula": "Sr(SCN)2", "space_group": "C2/c", "property": "point defect", "of": {"defect": "Sr vacancy"}, "method": {"name": "r²SCAN supercell at one k-point, searched from several starting structures in PBEsol, corrected for its size, and set against HSE06's band edges", "program": "VASP 6.6.1, with our DFT code for the band edges and the permittivity, and pydefect 0.10.1 for the correction", "known_error": "This sort of defect wasn't checked systematically, but donors' levels deeper than 0.1 eV were 0.4 eV from measured ones on average, and anion vacancies' 0.6 eV, and localised holes were up to 0.8 eV too deep; formation energies were 0.5 eV off for Schottky and Frenkel pairs, nearly all in halides, and a like calculation of neutral oxygen vacancies was 0.8 eV off."}, "notes": ["Charges from +4 to −2 were calculated, in a supercell of 56 atoms whose images lie 10.5 Å apart. There, at one mean-value k-point, away from Γ, VASP relaxed 47 defect structures with PBEsol, and then, with r²SCAN, the best at each charge that the defect held. A relaxation stops, often at its first step in the second functional, once it is predicted to gain under 4 meV more in the first or 8 meV in the second, and that gain is counted. One that runs out of steps may have up to 50 meV left. The size correction (after Kumagai and Oba) uses a static permittivity of 5.4 to 6.9 by axis.", "The remaining notes are on the crystal's structure and ground state.", "The gap in r²SCAN is typically 20 to 30% too narrow, by our tests."], "caution": "Some of these results are doubtful; see the notes after them.", "values": {"host_band_gap_eV": 5.01, "stable_charges": [0, -1, -2], "further_charges_may_be_stable": true, "transition_levels": [{"charges": "0/-1", "above_valence_band_eV": null, "below_conduction_band_eV": null}, {"charges": "-1/-2", "above_valence_band_eV": 1.98, "below_conduction_band_eV": 3.03, "kind": "hole localised at the defect"}], "formation_energy_with_fermi_level_at_valence_band_top_eV": {"0": 3.75, "-1": 4.37, "-2": 6.35}, "formation_energy_with_fermi_level_in_mid_gap_eV": 1.34, "growth_for_these_energies": {"chemical_potentials_from_elements_at_0_K_eV": {"Sr": -4.93}, "in_equilibrium_with": ["the phases into which the crystal would decompose, in its place", "elemental S", "solid SrS from the Materials Project"]}, "unpaired_electrons": {"0": 0, "-1": 1, "-2": 0}, "capture_of_a_carrier": {"charge_before": -1, "captures": "electron", "zero_phonon_line_eV": 3.03, "relaxation_energy_eV": 0.97, "mean_phonon_energy_meV": 53, "huang_rhys_factor": null, "classical_barrier_to_nonradiative_capture_eV": 1.09, "emission_peak_if_radiative_eV": 2.05, "emission_width_at_300_K_eV": 0.61}}, "structure": {"cell": {"a": 10.012, "b": 6.613, "c": 8.127, "beta": 90.42}, "sites": [["Sr", "4e", 0, 0.095, 0.25], ["C", "8f", 0.1182, 0.3594, 0.8957], ["N", "8f", 0.0592, 0.2187, 0.9467], ["S", "8f", 0.2012, 0.4502, 0.3228]], "relaxed_in": "r²SCAN", "starting_structure": "a measured one from the Crystallography Open Database"}, "ground_state": {"method": "r²SCAN", "program": "our DFT code", "energy_above_hull_meV_per_atom": 144, "magnetic_order": "none"}, "notes_on_the_results": {"notes": ["Aligned by the mean electrostatic potential, HSE06's valence-band top lies 0.41 eV below r²SCAN's, and its conduction-band bottom 0.35 eV above r²SCAN's, whose gap is 4.25 eV with the supercell's settings. Unless it is said below, a deep level stays put while those edges move, so its depth changes by that edge's shift.", "The level (0/−1) isn't settled, since if the localised hole comes out too deep, it comes out too near the valence band. The crossing (0/−2) doesn't depend on that, and lies 1.30 eV above the valence-band top. At the level (−1/−2) the hole is localised on a pair of S that were 3.85 Å apart. Its energy is taken from the orbital that it empties, in the distorted cell with that orbital filled, since r²SCAN would spread it out, and moves with the valence-band top from r²SCAN to HSE06.", "At a charge of −2, its 4 nearest N (at first 2.68 Å away) move about 0.45 Å outwards, and its 4 nearest S (at first 3.15 to 3.20 Å away) move by under 0.05 Å on average. At a charge of 0, one N atom nearby moves 2.7 Å, and then has 1 C at 1.20 Å. At a charge of −1 the defect has the localised hole. It is shared by two S, which close from 3.85 to 2.93 Å and hold 40% and 32% of its orbital.", "By these energies the crystal can't form from N₂ at 1000 K and 1 bar (−1.03 eV for N), so, of the growths that its competing phases allow, the one that needs the least of that gas is taken, whether or not it is the best. These energies put the crystal 140 meV per atom above its competing phases of other formulas, so it is taken as level with them, which narrows the chemical potentials' range or fixes them.", "At a charge of −1 the defect can capture an electron from the conduction-band bottom, which frees 3.03 eV. The atoms then move, by 5.8 amu^½ Å in mass-weighted distance, and give 0.97 eV to phonons, so the emission peaks at 2.05 eV. Of that relaxation, 0.21 eV is the correction for the cell's size, mostly for the ions' polarisation beyond it. The motion and its forces are only those within the cell. By the forces that set off that motion, the phonons' mean energy is 53 meV, and so the Huang–Rhys factor is 18. That makes the band 0.53 eV wide at half its height in the cold, and 0.61 eV at 300 K. The two states' parabolas cross 1.1 eV up, which is the classical barrier to capture without light. Any error in HSE06's gap passes into these energies. Stiff modes rule the phonons' mean energy, and far softer ones the atoms' motion, so that Huang–Rhys factor can't be trusted. The electron is taken from its band's edge, though by this method it first traps itself in this crystal, by 0.92 eV, which would lower the zero-phonon line by as much. In our tests in GaN, this method's emission peaks were 0.15 to 0.9 eV too low.", "At a charge of +2 and 0 at least one starting structure didn't settle, or rearranged the whole cell, and is left out. At a charge of 0 or above, the vacancy's holes can bond the anions around it in many ways. So further starting structures brought those anions together, or moved one towards the empty site. The most promising new structures, if any, were also relaxed in r²SCAN, and count where it finds them clearly lower. A still lower one isn't ruled out. At a charge of +2, r²SCAN's own state would be stable. It is left out, since this method can't put a further hole's energy on the same footing as the trapped first one's, so the defect may well turn positive.", "These further numbers aren't settled. A state at a charge of +2 isn't counted, since this method can't put a further, loosely held hole on the same footing as the trapped first one. If it is counted, then by r²SCAN's own states, at +2, +1, 0, −1 and −2, without the trapped one, (+2/0) lies 0.25 eV above the valence-band top.", "By this method a hole also traps itself in the perfect crystal, by 0.36 eV, so no more than the rest of its depth binds it to the defect.", "These numbers aren't settled, and are only for information. Counted from the valence-band top, the runs put the level (0/−1) at 0.62 eV.", "With the Fermi level less than 1.83 eV below the conduction-band bottom its energy is below zero, so it would form until it had pushed the Fermi level back. No growth is in equilibrium with so unstable a crystal. Its own atoms' chemical potentials are on average 0.14 eV higher than those that are used, and one element's may be many times that, which would shift the formation energies, but not the levels.", "The size correction reaches 1.7 eV, so the energy at a charge of −2 is less sure. Only the nearest neighbours are listed, so longer bonds may be left out. HSE06 often makes so wide a gap too narrow, by a few tenths of an eV or, in the widest, by over 2 eV, so levels may lie further from one edge or both than is given, and one just inside the true gap may be missed. The edges' error also passes into the formation energies of charged states, and of those with a shallow or localised carrier."]}, "run_times": {"this_property": ["Our DFT code, r²SCAN single point (14 atoms, 45 k-points): 9 s on 4 vCPUs (AMD EPYC).", "Our DFT code, HSE06 single point with band energies (14 atoms, 24 k-points, bands at 8 k-points): 95 s on 16 vCPUs (AMD EPYC).", "Our DFT code, r²SCAN single point with band energies (14 atoms, 75 k-points, bands at 4 k-points): 10 s on 4 vCPUs (AMD EPYC).", "Our DFT code, r²SCAN DFPT Γ-point phonons, permittivity and Born charges with their ground state (14 atoms, 45 k-points, further k-points of its own for the field's response): 19 s on 16 vCPUs (AMD EPYC).", "pydefect, finite-size charge corrections, 45 runs: 2 to 8 s each on 4 vCPUs, summing to 2.1 min.", "Its runs, timed or not, include those on the perfect crystal, and any on an element, but not those behind its hull of competing phases."]}}